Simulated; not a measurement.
{"material": "Pt₇Cu on GaP(001)", "family": "metallic compounds on III–V and II–VI semiconductors", "design": {"semiconductor": "GaP", "face": "(001)", "contact": "Pt7Cu"}, "name": "Pt₇Cu on GaP(001)", "semiconductor": "GaP", "semiconductor_face": "(001)", "contact": "Pt7Cu", "contact_structure": "relaxed from COD 9017665", "contact_space_group": "Fm-3m", "spin": "none, so any magnetic order is left out", "terminating_element": null, "segregated_element": null, "method": "Periodic cells of alternating semiconductor and contact, each with two interfaces and its own orientation of the contact, which takes the strain. The learned potential PET-MAD chose each cell's endings and arrangement. Our DFT code then relaxed all but the semiconductor's middle in r²SCAN (PAW, 480 eV). A barrier joins r²SCAN's Fermi level to the bulk's HSE06 band edges through the electrostatic potential in that middle, with spin–orbit coupling in the valence edge. It and the interface energy are means of the cell's two interfaces. The interface energy is against the bulk semiconductor and the strained contact, whose strain energy is the learned potential's, at the chemical potentials given, which are in the middle of any range that is left free, and against the pure element for any added atoms. That with no reservoir has each cell at the potentials that favour it least, of those that the two crystals allow. A relaxation has settled once its forces are under 0.12 eV/Å and the next step promises under 0.03 eV, or once they are under 0.35 eV/Å and two steps have gained under 0.03 eV.", "check_against_measurements": {"summary": "This method failed its comparison with measurements on such contacts. Against 47 published barriers of cleanly laid contacts on III–V crystals, nearly all pure metals and two on an antimony-covered face, it was 0.30 eV off (root mean square), and 0.19 eV too low on average. The difference between two contacts on one crystal was 0.22 eV off, which is worse than the 0.17 eV of predicting none, though the difference between two semiconductors under one metal did beat that. These compounds, the ordered alloys and interface energies are unchecked. So these values are this method's, and aren't known to be a real contact's.", "properties": {}}, "notes": ["every interface is clean and at 0 K; the search lets the outer 3 to 4 Å of each crystal mix, which for a reactive metal can take up most or all of the contact, as that may be only 11 Å thick", "the search is short and can miss the lowest arrangement, and the barriers have no image lowering or band bending", "the k-mesh is shifted to leave out the zone's centre, so states at a band's very edge aren't sampled; a negative barrier means that the Fermi level lies in the band, and its size is rough", "VASP supplied the band edges' small steps from the k-mesh to the true extrema, and the spin–orbit shift"], "caution": "Some of these results are doubtful; see the notes after them.", "electron_barrier_eV": 1.21, "hole_barrier_eV": 1.03, "hse06_band_gap_eV": 2.23, "interface_energy_J_per_m2": -0.16, "interface_energy_with_no_reservoir_J_per_m2": 0.06, "values_are": "means over the cells", "cells_without_a_result": 0, "barrier_standard_error_eV": 0.14, "barrier_standard_error_is": "from these cells' scatter", "chemical_potentials_against_the_elements_eV": {"Ga": -0.53, "P": -0.53, "Pt": -0.05, "Cu": -0.36}, "cells": [{"contact_face": "(100)", "contact_strains_percent": [-1.3, -1.3], "area_angstrom2": 59.4, "formula": "Cu6Ga33P36Pt49", "electron_barrier_eV": 1.07, "hole_barrier_eV": 1.17, "interface_energy_J_per_m2": 0.07, "rough_electron_barriers_at_the_semiconductors_upper_and_lower_faces_from_the_field_in_its_middle_eV": [1.14, 1.0], "k_mesh": [4, 4, 1], "largest_force_eV_per_angstrom": 0.053, "relaxation_settled": true, "thickest_mixed_layer_angstrom": 0.5, "contact_atoms": 55, "contact_atoms_over_3.6_angstrom_from_the_semiconductors": 30, "structure_from_the_learned_potential": {"lattice_angstrom": [[7.707, 0.0, 0.0], [0.0, 7.707, 0.0], [-3.841, 0.008, 36.874]], "species": ["Pt", "Pt", "Pt", "Pt", "Pt", "Pt", "Cu", "Cu", "Pt", "Pt", "Pt", "Pt", "Pt", "Pt", "Pt", "Pt", "P", "P", "P", "P", "Ga", "Ga", "Ga", "Ga", "P", "P", "P", "P", "Ga", "Ga", "Ga", "Ga", "P", "P", "P", "P", "Ga", "Ga", "Ga", "Ga", "P", "P", "P", "P", "Ga", "Ga", "Ga", "Ga", "P", "P", "P", "P", "Ga", "Ga", "Ga", "Ga", "P", "P", "P", "P", "Ga", "Ga", "Ga", "Ga", "P", "P", "P", "P", "Ga", "Ga", "Ga", "Ga", "P", "P", "P", "P", "Ga", "Ga", "Ga", "Ga", "P", "P", "P", "P", "Pt", "Pt", "Pt", "Pt", "Pt", "Pt", "Pt", "Ga", "Cu", "Pt", "Pt", "Pt", "Pt", "Cu", "Pt", "Pt", "Pt", "Pt", "Pt", "Pt", "Pt", "Pt", "Pt", "Pt", "Cu", "Cu", "Pt", "Pt", "Pt", "Pt", "Pt", "Pt", "Pt", "Pt", "Pt", "Pt", "Pt", "Pt", "Pt", "Pt"], "cartesian_positions_angstrom": [[5.782, 3.851, -13.791], [1.928, 7.705, -13.794], [7.713, 5.774, -13.711], [3.859, 1.919, -13.714], [0.004, 1.927, -13.711], [3.857, 5.782, -13.714], [5.786, 7.705, -13.705], [1.933, 3.851, -13.704], [5.786, 1.922, -11.715], [1.932, 5.776, -11.716], [5.786, 5.781, -11.722], [1.932, 1.926, -11.722], [7.712, 7.705, -11.586], [3.858, 3.852, -11.588], [0.008, 3.852, -11.586], [3.862, 7.706, -11.589], [-0.001, 5.781, -10.266], [3.857, 5.78, -10.268], [7.71, 1.926, -10.267], [3.853, 1.927, -10.268], [1.927, 1.922, -8.823], [5.781, 5.775, -8.822], [1.928, 5.78, -8.827], [5.781, 1.927, -8.826], [1.928, 3.852, -7.493], [1.928, -0.004, -7.487], [5.782, -0.002, -7.493], [5.781, 3.85, -7.487], [3.854, 3.854, -6.119], [3.857, 0.001, -6.119], [0.003, 3.855, -6.119], [0.0, 0.001, -6.119], [3.854, 5.781, -4.769], [3.854, 1.927, -4.769], [0.0, 5.781, -4.769], [0.0, 1.927, -4.769], [5.781, 1.927, -3.406], [5.781, 5.781, -3.406], [1.927, 1.927, -3.406], [1.927, 5.781, -3.406], [5.781, 3.854, -2.044], [5.781, 0.0, -2.044], [1.927, 3.854, -2.044], [1.927, 0.0, -2.044], [0.0, 0.0, -0.681], [0.0, 3.854, -0.681], [3.854, 0.0, -0.681], [3.854, 3.854, -0.681], [0.0, 1.927, 0.681], [0.0, 5.781, 0.681], [3.854, 1.927, 0.681], [3.854, 5.781, 0.681], [1.927, 5.781, 2.044], [1.927, 1.927, 2.044], [5.781, 5.781, 2.044], [5.781, 1.927, 2.044], [1.927, 0.0, 3.406], [1.927, 3.854, 3.406], [5.781, 0.0, 3.406], [5.781, 3.854, 3.406], [3.854, 3.854, 4.769], [3.854, 0.0, 4.769], [7.708, 3.854, 4.769], [7.708, 0.0, 4.769], [3.851, 5.791, 6.142], [3.851, 1.915, 6.142], [7.708, 5.784, 6.13], [7.708, 1.922, 6.13], [1.918, 5.805, 7.492], [5.788, 5.8, 7.491], [5.789, 1.909, 7.49], [1.918, 1.904, 7.493], [1.946, 3.854, 8.816], [5.764, 3.853, 8.822], [5.808, 7.708, 8.895], [1.9, 7.707, 8.905], [0.005, 3.853, 10.116], [3.852, 3.851, 10.194], [3.858, 7.704, 10.202], [-0.004, 7.705, 10.303], [3.842, 5.766, 11.582], [3.842, 1.933, 11.581], [7.703, 2.045, 11.721], [7.703, 5.656, 11.723], [1.996, 5.683, 13.0], [1.996, 2.012, 13.0], [5.69, 2.01, 13.007], [5.691, 5.686, 13.009], [7.692, 7.704, 12.951], [3.848, 7.702, 13.126], [7.684, 3.849, 13.247], [3.914, 3.851, 13.576], [1.947, 7.705, 15.08], [0.047, 5.844, 15.093], [0.045, 1.858, 15.094], [3.868, 1.889, 15.159], [3.866, 5.815, 15.16], [5.86, 3.849, 15.233], [5.808, 7.705, 15.189], [1.932, 3.85, 15.241], [5.811, 1.92, 17.162], [1.942, 5.789, 17.168], [3.883, 7.705, 17.211], [0.014, 3.852, 17.177], [3.876, 3.852, 17.156], [0.028, 7.705, 17.138], [1.942, 1.913, 17.167], [5.811, 5.782, 17.16], [5.799, 7.707, 19.154], [1.936, 3.853, 19.145], [3.862, 1.94, 19.16], [0.012, 5.783, 19.154], [0.013, 1.924, 19.154], [3.863, 5.768, 19.16], [5.795, 3.854, 19.158], [1.94, 7.707, 19.157], [1.939, 1.926, 21.157], [5.793, 5.78, 21.154], [0.017, 7.709, 21.124], [3.87, 3.855, 21.132], [0.008, 3.856, 21.138], [3.861, 7.709, 21.135], [5.793, 1.932, 21.154], [1.939, 5.785, 21.157]]}, "structure_relaxed_in_r2scan": {"lattice_angstrom": [[7.707, 0.0, 0.0], [0.0, 7.707, 0.0], [-3.839, 0.001, 36.832]], "species": ["Pt", "Pt", "Pt", "Pt", "Pt", "Pt", "Cu", "Cu", "Pt", "Pt", "Pt", "Pt", "Pt", "Pt", "Pt", "Pt", "P", "P", "P", "P", "Ga", "Ga", "Ga", "Ga", "P", "P", "P", "P", "Ga", "Ga", "Ga", "Ga", "P", "P", "P", "P", "Ga", "Ga", "Ga", "Ga", "P", "P", "P", "P", "Ga", "Ga", "Ga", "Ga", "P", "P", "P", "P", "Ga", "Ga", "Ga", "Ga", "P", "P", "P", "P", "Ga", "Ga", "Ga", "Ga", "P", "P", "P", "P", "Ga", "Ga", "Ga", "Ga", "P", "P", "P", "P", "Ga", "Ga", "Ga", "Ga", "P", "P", "P", "P", "Pt", "Pt", "Pt", "Pt", "Pt", "Pt", "Pt", "Ga", "Cu", "Pt", "Pt", "Pt", "Pt", "Cu", "Pt", "Pt", "Pt", "Pt", "Pt", "Pt", "Pt", "Pt", "Pt", "Pt", "Cu", "Cu", "Pt", "Pt", "Pt", "Pt", "Pt", "Pt", "Pt", "Pt", "Pt", "Pt", "Pt", "Pt", "Pt", "Pt"], "cartesian_positions_angstrom": [[5.785, 3.854, -13.791], [1.922, 7.708, -13.78], [7.712, 5.777, -13.724], [3.859, 1.922, -13.727], [0.0, 1.93, -13.724], [3.855, 5.786, -13.728], [5.784, 7.709, -13.734], [1.929, 3.855, -13.728], [5.788, 1.925, -11.743], [1.93, 5.779, -11.727], [5.788, 5.786, -11.756], [1.93, 1.931, -11.74], [7.714, 7.709, -11.602], [3.86, 3.855, -11.617], [0.003, 3.855, -11.607], [3.86, 7.709, -11.62], [-0.009, 5.78, -10.261], [3.87, 5.784, -10.274], [7.71, 1.93, -10.26], [3.859, 1.926, -10.274], [1.931, 1.927, -8.844], [5.782, 5.779, -8.831], [1.931, 5.782, -8.853], [5.782, 1.93, -8.841], [1.93, 3.857, -7.503], [1.932, -0.002, -7.501], [5.782, 0.003, -7.496], [5.781, 3.852, -7.491], [3.853, 3.854, -6.133], [3.855, 0.0, -6.134], [0.004, 3.854, -6.135], [0.004, 0.0, -6.136], [3.854, 5.781, -4.769], [3.854, 1.927, -4.769], [0.0, 5.781, -4.769], [0.0, 1.927, -4.769], [5.781, 1.927, -3.406], [5.781, 5.781, -3.406], [1.927, 1.927, -3.406], [1.927, 5.781, -3.406], [5.781, 3.854, -2.044], [5.781, 0.0, -2.044], [1.927, 3.854, -2.044], [1.927, 0.0, -2.044], [0.0, 0.0, -0.681], [0.0, 3.854, -0.681], [3.854, 0.0, -0.681], [3.854, 3.854, -0.681], [0.0, 1.927, 0.681], [0.0, 5.781, 0.681], [3.854, 1.927, 0.681], [3.854, 5.781, 0.681], [1.927, 5.781, 2.044], [1.927, 1.927, 2.044], [5.781, 5.781, 2.044], [5.781, 1.927, 2.044], [1.927, 0.0, 3.406], [1.927, 3.854, 3.406], [5.781, 0.0, 3.406], [5.781, 3.854, 3.406], [3.854, 3.854, 4.769], [3.854, 0.0, 4.769], [7.708, 3.854, 4.769], [7.708, 0.0, 4.769], [3.855, 5.784, 6.144], [3.855, 1.924, 6.144], [7.708, 5.781, 6.127], [7.708, 1.927, 6.127], [1.916, 5.784, 7.504], [5.794, 5.782, 7.504], [5.794, 1.925, 7.504], [1.916, 1.924, 7.504], [1.931, 3.854, 8.858], [5.777, 3.854, 8.862], [5.808, 7.708, 8.872], [1.907, 7.708, 8.878], [0.002, 3.854, 10.204], [3.851, 3.854, 10.222], [3.86, 7.708, 10.185], [0.002, 7.708, 10.276], [3.846, 5.802, 11.583], [3.846, 1.906, 11.583], [7.709, 1.959, 11.711], [7.709, 5.749, 11.71], [2.002, 5.715, 13.015], [2.002, 1.993, 13.015], [5.695, 2.0, 13.025], [5.694, 5.708, 13.025], [7.697, 7.708, 13.094], [3.85, 7.708, 13.219], [7.698, 3.854, 13.159], [3.909, 3.854, 13.56], [1.927, 7.708, 15.143], [0.015, 5.79, 15.114], [0.015, 1.919, 15.114], [3.875, 1.913, 15.176], [3.875, 5.796, 15.176], [5.852, 3.855, 15.233], [5.81, 7.708, 15.207], [1.935, 3.854, 15.218], [5.808, 1.932, 17.178], [1.934, 5.792, 17.164], [3.877, 7.708, 17.189], [0.012, 3.854, 17.178], [3.872, 3.854, 17.162], [0.025, 7.708, 17.131], [1.934, 1.916, 17.164], [5.808, 5.776, 17.178], [5.798, 7.708, 19.134], [1.937, 3.854, 19.136], [3.865, 1.937, 19.133], [0.014, 5.78, 19.132], [0.014, 1.929, 19.132], [3.864, 5.772, 19.133], [5.788, 3.855, 19.149], [1.938, 7.708, 19.128], [1.94, 1.924, 21.114], [5.792, 5.788, 21.122], [0.023, 7.708, 21.08], [3.874, 3.855, 21.086], [-0.0, 3.855, 21.098], [3.857, 7.708, 21.085], [5.792, 1.921, 21.123], [1.94, 5.785, 21.114]]}}, {"contact_face": "(111)", "contact_strains_percent": [-1.3, -5.0], "area_angstrom2": 74.3, "formula": "Cu9Ga42P44Pt76", "electron_barrier_eV": 1.35, "hole_barrier_eV": 0.89, "interface_energy_J_per_m2": -0.4, "rough_electron_barriers_at_the_semiconductors_upper_and_lower_faces_from_the_field_in_its_middle_eV": [1.61, 1.08], "depth_of_the_deepest_atom_whose_bonding_differs_from_the_bulks_angstrom": 5.5, "k_mesh": [6, 2, 1], "largest_force_eV_per_angstrom": 0.104, "relaxation_settled": true, "thickest_mixed_layer_angstrom": 6.3, "contact_atoms": 85, "contact_atoms_over_3.6_angstrom_from_the_semiconductors": 34, "structure_from_the_learned_potential": {"lattice_angstrom": [[3.854, 3.854, 0.0], [-11.561, 7.707, 0.0], [-7.059, 2.663, 40.267]], "species": ["Cu", "Pt", "Pt", "Cu", "Cu", "Pt", "Pt", "Pt", "Pt", "Pt", "P", "Pt", "P", "Pt", "P", "Pt", "Pt", "Pt", "Pt", "Pt", "Pt", "Pt", "Pt", "Ga", "P", "Pt", "Pt", "Ga", "Ga", "Pt", "Ga", "Ga", "Pt", "Pt", "P", "P", "P", "P", "P", "Ga", "Ga", "Ga", "Ga", "Ga", "P", "P", "P", "P", "P", "Ga", "Ga", "Ga", "Ga", "Ga", "P", "P", "P", "P", "P", "Ga", "Ga", "Ga", "Ga", "Ga", "P", "P", "P", "P", "P", "Ga", "Ga", "Ga", "Ga", "Ga", "P", "P", "P", "P", "P", "Ga", "Ga", "Ga", "Ga", "Ga", "P", "P", "P", "P", "P", "Ga", "Ga", "Ga", "Ga", "Ga", "P", "P", "P", "P", "P", "Ga", "Ga", "Ga", "Ga", "Pt", "Pt", "Pt", "Ga", "Pt", "Ga", "Ga", "Pt", "Pt", "Pt", "Pt", "P", "P", "Pt", "Pt", "Pt", "P", "Pt", "Pt", "P", "Pt", "Pt", "Pt", "Pt", "Pt", "Pt", "Pt", "Cu", "Pt", "Cu", "Cu", "P", "Pt", "Pt", "Pt", "Pt", "Pt", "Pt", "Pt", "Pt", "Pt", "Pt", "Pt", "Pt", "Cu", "Cu", "Cu", "Pt", "Pt", "Pt", "Pt", "Pt", "Pt", "Pt", "Pt", "Pt", "Pt", "Pt", "Pt", "Pt", "Pt", "Pt", "Pt", "Pt", "Pt", "Pt", "Pt", "Pt"], "cartesian_positions_angstrom": [[-5.373, 6.812, -14.816], [-2.993, 5.967, -14.523], [0.414, 2.767, -14.544], [-2.168, 3.498, -14.423], [1.062, 0.281, -14.592], [-1.486, 0.886, -14.56], [-5.881, 9.284, -14.542], [-7.864, 7.374, -14.459], [-0.293, 5.607, -14.444], [-5.213, 4.309, -14.31], [-6.634, 5.888, -13.165], [-4.079, 7.917, -12.913], [1.6, 3.521, -12.762], [-9.042, 9.116, -12.628], [-10.95, 6.42, -12.945], [-0.587, 4.019, -12.179], [-3.51, 4.381, -12.227], [-1.736, 6.542, -12.022], [-2.23, 1.928, -12.117], [-8.135, 6.626, -11.461], [-5.381, 6.204, -11.146], [-6.388, 8.713, -11.262], [0.872, -0.122, -10.994], [-0.254, 2.017, -10.426], [-3.232, 5.776, -10.383], [2.034, 3.404, -10.438], [-3.302, 8.117, -10.233], [-0.083, 5.698, -10.252], [-8.538, 8.876, -9.968], [-2.291, 3.684, -9.842], [-5.767, 5.665, -8.675], [-5.205, 9.369, -9.149], [0.085, 3.812, -8.529], [-11.55, 7.92, -8.47], [-5.764, 3.584, -7.61], [1.898, 4.724, -7.484], [-9.255, 7.627, -8.039], [-2.045, 3.159, -7.604], [-5.704, 7.686, -7.488], [-7.815, 11.577, -6.067], [-3.735, 7.69, -6.153], [-7.677, 7.699, -6.192], [-0.036, 3.87, -6.038], [-3.933, 3.852, -6.171], [0.0, 1.927, -4.769], [-7.708, 5.781, -4.769], [-7.708, 9.634, -4.769], [0.0, 5.781, -4.769], [-3.854, 5.781, -4.769], [-5.781, 9.634, -3.406], [-1.927, 5.781, -3.406], [-5.781, 5.781, -3.406], [1.927, 1.927, -3.406], [-1.927, 1.927, -3.406], [-9.634, 7.708, -2.044], [-1.927, 7.708, -2.044], [-5.781, 7.708, -2.044], [1.927, 3.854, -2.044], [-1.927, 3.854, -2.044], [-3.854, 7.708, -0.681], [0.0, 3.854, -0.681], [-3.854, 3.854, -0.681], [-7.708, 7.708, -0.681], [3.854, 3.854, -0.681], [-7.708, 5.781, 0.681], [0.0, 5.781, 0.681], [-3.854, 5.781, 0.681], [-7.708, 9.634, 0.681], [0.0, 1.927, 0.681], [-1.927, 5.781, 2.044], [-9.634, 9.634, 2.044], [-1.927, 1.927, 2.044], [-5.781, 5.781, 2.044], [-5.781, 9.634, 2.044], [-1.927, 7.708, 3.406], [1.927, 3.854, 3.406], [-1.927, 3.854, 3.406], [-5.781, 7.708, 3.406], [-9.634, 7.708, 3.406], [0.0, 3.854, 4.769], [-7.708, 7.708, 4.769], [3.854, 3.854, 4.769], [-3.854, 3.854, 4.769], [-3.854, 7.708, 4.769], [0.038, 5.772, 6.133], [-7.732, 9.632, 6.163], [-0.065, 1.927, 6.109], [-3.833, 5.779, 6.114], [-7.711, 5.782, 6.141], [-5.753, 5.81, 7.466], [-1.887, 5.747, 7.463], [1.824, 1.991, 7.477], [-5.771, 9.684, 7.543], [-1.926, 1.863, 7.581], [-5.73, 3.846, 8.741], [-9.794, 7.787, 8.856], [-1.893, 3.845, 8.86], [-5.75, 7.653, 8.984], [2.002, 3.8, 9.005], [-7.834, 8.675, 9.85], [-3.856, 4.084, 10.092], [-3.678, 8.073, 10.201], [-0.028, 3.568, 10.282], [-7.661, 11.089, 10.4], [-7.018, 6.596, 10.97], [-4.173, 6.042, 11.633], [-9.374, 7.022, 11.862], [-0.104, 1.795, 12.083], [2.17, 2.852, 12.107], [-1.918, 5.642, 12.277], [-3.864, 3.484, 12.453], [-7.245, 9.093, 12.474], [0.251, 4.554, 12.622], [-3.825, 8.589, 12.849], [-5.711, 7.267, 12.861], [-2.013, 2.366, 13.257], [-9.683, 8.499, 13.942], [-5.149, 5.309, 14.244], [2.441, 4.109, 14.296], [-7.173, 10.559, 14.312], [-7.371, 7.049, 14.375], [-1.334, 6.078, 14.704], [-3.004, 7.672, 14.778], [-0.216, 2.836, 14.935], [-2.844, 3.846, 15.034], [-6.856, 9.466, 16.235], [-4.124, 8.957, 16.322], [0.679, 5.025, 16.299], [-3.514, 6.172, 16.449], [2.045, 2.557, 16.458], [0.107, 0.643, 16.456], [-8.888, 7.638, 16.474], [-6.03, 6.931, 16.547], [-5.298, 4.226, 16.618], [-1.628, 2.781, 16.736], [-9.209, 6.166, 18.744], [-4.061, 4.884, 18.783], [1.056, 3.623, 18.738], [-9.859, 8.752, 18.765], [-7.277, 8.102, 18.694], [-7.932, 10.677, 18.741], [-4.694, 7.452, 18.721], [-2.14, 6.806, 18.773], [-6.633, 5.519, 18.767], [-3.455, 2.345, 18.718], [-0.865, 1.693, 18.679], [-1.507, 4.283, 18.444], [-8.362, 9.177, 21.095], [-3.243, 7.89, 21.087], [-1.94, 2.755, 20.983], [-7.743, 6.624, 21.111], [-10.311, 7.227, 21.1], [-5.802, 8.532, 21.046], [-2.591, 5.307, 21.107], [-5.174, 5.96, 21.096], [-4.513, 3.378, 21.11], [2.552, 4.044, 21.124], [-0.035, 4.656, 20.998], [0.653, 2.098, 21.072], [-6.266, 7.04, 23.41], [-1.116, 5.762, 23.424], [0.137, 0.599, 23.408], [-6.926, 9.606, 23.483], [-4.338, 8.955, 23.43], [-8.841, 7.67, 23.463], [-5.609, 4.461, 23.445], [-3.045, 3.832, 23.463], [-3.687, 6.386, 23.442], [-0.487, 3.197, 23.325], [2.056, 2.537, 23.508], [1.428, 5.113, 23.393]]}, "structure_relaxed_in_r2scan": {"lattice_angstrom": [[3.854, 3.854, 0.0], [-11.561, 7.707, 0.0], [-7.03, 2.656, 40.267]], "species": ["Cu", "Pt", "Pt", "Cu", "Cu", "Pt", "Pt", "Pt", "Pt", "Pt", "P", "Pt", "P", "Pt", "P", "Pt", "Pt", "Pt", "Pt", "Pt", "Pt", "Pt", "Pt", "Ga", "P", "Pt", "Pt", "Ga", "Ga", "Pt", "Ga", "Ga", "Pt", "Pt", "P", "P", "P", "P", "P", "Ga", "Ga", "Ga", "Ga", "Ga", "P", "P", "P", "P", "P", "Ga", "Ga", "Ga", "Ga", "Ga", "P", "P", "P", "P", "P", "Ga", "Ga", "Ga", "Ga", "Ga", "P", "P", "P", "P", "P", "Ga", "Ga", "Ga", "Ga", "Ga", "P", "P", "P", "P", "P", "Ga", "Ga", "Ga", "Ga", "Ga", "P", "P", "P", "P", "P", "Ga", "Ga", "Ga", "Ga", "Ga", "P", "P", "P", "P", "P", "Ga", "Ga", "Ga", "Ga", "Pt", "Pt", "Pt", "Ga", "Pt", "Ga", "Ga", "Pt", "Pt", "Pt", "Pt", "P", "P", "Pt", "Pt", "Pt", "P", "Pt", "Pt", "P", "Pt", "Pt", "Pt", "Pt", "Pt", "Pt", "Pt", "Cu", "Pt", "Cu", "Cu", "P", "Pt", "Pt", "Pt", "Pt", "Pt", "Pt", "Pt", "Pt", "Pt", "Pt", "Pt", "Pt", "Cu", "Cu", "Cu", "Pt", "Pt", "Pt", "Pt", "Pt", "Pt", "Pt", "Pt", "Pt", "Pt", "Pt", "Pt", "Pt", "Pt", "Pt", "Pt", "Pt", "Pt", "Pt", "Pt", "Pt"], "cartesian_positions_angstrom": [[-5.363, 6.852, -14.811], [-2.968, 6.081, -14.504], [0.348, 2.8, -14.564], [-2.216, 3.539, -14.471], [1.05, 0.299, -14.552], [-1.511, 0.881, -14.569], [-5.929, 9.321, -14.587], [-7.846, 7.329, -14.419], [-0.307, 5.6, -14.459], [-5.114, 4.346, -14.35], [-6.6, 5.792, -13.21], [-4.169, 7.957, -12.856], [1.595, 3.485, -12.799], [-8.997, 9.117, -12.59], [-10.86, 6.337, -12.882], [-0.581, 4.027, -12.194], [-3.497, 4.381, -12.262], [-1.751, 6.548, -12.048], [-2.248, 1.916, -12.151], [-8.098, 6.613, -11.42], [-5.374, 6.13, -11.171], [-6.354, 8.689, -11.18], [0.873, -0.119, -10.99], [-0.279, 2.021, -10.494], [-3.227, 5.763, -10.399], [2.036, 3.417, -10.462], [-3.293, 8.09, -10.212], [-0.132, 5.704, -10.228], [-8.507, 8.883, -9.93], [-2.3, 3.669, -9.896], [-5.797, 5.701, -8.691], [-5.148, 9.374, -9.088], [0.062, 3.779, -8.529], [-11.537, 7.893, -8.467], [-5.776, 3.615, -7.624], [1.889, 4.705, -7.504], [-9.228, 7.64, -8.038], [-2.065, 3.105, -7.65], [-5.722, 7.697, -7.473], [-7.786, 11.572, -6.061], [-3.751, 7.697, -6.156], [-7.698, 7.708, -6.174], [0.008, 3.864, -6.053], [-3.922, 3.832, -6.184], [0.0, 1.927, -4.769], [-7.708, 5.781, -4.769], [-7.708, 9.634, -4.769], [0.0, 5.781, -4.769], [-3.854, 5.781, -4.769], [-5.781, 9.634, -3.406], [-1.927, 5.781, -3.406], [-5.781, 5.781, -3.406], [1.927, 1.927, -3.406], [-1.927, 1.927, -3.406], [-9.634, 7.708, -2.044], [-1.927, 7.708, -2.044], [-5.781, 7.708, -2.044], [1.927, 3.854, -2.044], [-1.927, 3.854, -2.044], [-3.854, 7.708, -0.681], [0.0, 3.854, -0.681], [-3.854, 3.854, -0.681], [-7.708, 7.708, -0.681], [3.854, 3.854, -0.681], [-7.708, 5.781, 0.681], [0.0, 5.781, 0.681], [-3.854, 5.781, 0.681], [-7.708, 9.634, 0.681], [0.0, 1.927, 0.681], [-1.927, 5.781, 2.044], [-9.634, 9.634, 2.044], [-1.927, 1.927, 2.044], [-5.781, 5.781, 2.044], [-5.781, 9.634, 2.044], [-1.927, 7.708, 3.406], [1.927, 3.854, 3.406], [-1.927, 3.854, 3.406], [-5.781, 7.708, 3.406], [-9.634, 7.708, 3.406], [0.0, 3.854, 4.769], [-7.708, 7.708, 4.769], [3.854, 3.854, 4.769], [-3.854, 3.854, 4.769], [-3.854, 7.708, 4.769], [0.045, 5.764, 6.126], [-7.724, 9.636, 6.165], [-0.056, 1.934, 6.109], [-3.829, 5.781, 6.107], [-7.71, 5.781, 6.146], [-5.746, 5.814, 7.461], [-1.883, 5.736, 7.438], [1.831, 1.989, 7.476], [-5.774, 9.691, 7.556], [-1.923, 1.847, 7.57], [-5.732, 3.838, 8.723], [-9.777, 7.8, 8.868], [-1.884, 3.836, 8.845], [-5.734, 7.642, 8.991], [1.976, 3.8, 9.01], [-7.83, 8.665, 9.875], [-3.852, 4.065, 10.061], [-3.668, 8.078, 10.181], [-0.034, 3.557, 10.296], [-7.666, 11.069, 10.399], [-6.993, 6.588, 10.96], [-4.175, 6.035, 11.619], [-9.359, 6.929, 11.856], [-0.148, 1.806, 12.167], [2.149, 2.824, 12.096], [-1.921, 5.631, 12.259], [-3.893, 3.472, 12.403], [-7.287, 9.067, 12.51], [0.252, 4.554, 12.606], [-3.831, 8.57, 12.811], [-5.724, 7.269, 12.849], [-2.065, 2.362, 13.3], [-9.711, 8.437, 13.92], [-5.146, 5.318, 14.237], [2.407, 4.106, 14.294], [-7.217, 10.541, 14.318], [-7.39, 6.986, 14.353], [-1.347, 6.089, 14.693], [-3.009, 7.691, 14.78], [-0.207, 2.834, 14.975], [-2.858, 3.845, 14.994], [-6.82, 9.556, 16.271], [-4.117, 8.974, 16.328], [0.682, 5.037, 16.289], [-3.512, 6.156, 16.414], [2.061, 2.597, 16.464], [0.171, 0.627, 16.453], [-8.815, 7.706, 16.454], [-6.015, 6.96, 16.509], [-5.281, 4.197, 16.613], [-1.653, 2.785, 16.728], [-9.206, 6.17, 18.717], [-4.063, 4.902, 18.767], [1.048, 3.635, 18.752], [-9.869, 8.763, 18.75], [-7.275, 8.115, 18.703], [-7.942, 10.681, 18.769], [-4.684, 7.47, 18.702], [-2.138, 6.816, 18.779], [-6.623, 5.535, 18.741], [-3.458, 2.354, 18.724], [-0.875, 1.707, 18.674], [-1.514, 4.28, 18.438], [-8.383, 9.171, 21.108], [-3.242, 7.895, 21.09], [-1.958, 2.759, 21.018], [-7.745, 6.616, 21.077], [-10.307, 7.241, 21.092], [-5.821, 8.541, 21.044], [-2.593, 5.317, 21.099], [-5.173, 5.976, 21.084], [-4.519, 3.405, 21.123], [2.538, 4.023, 21.132], [-0.042, 4.675, 21.011], [0.616, 2.096, 21.072], [-6.26, 7.048, 23.388], [-1.106, 5.774, 23.435], [0.157, 0.615, 23.422], [-6.915, 9.616, 23.474], [-4.338, 8.959, 23.41], [-8.835, 7.675, 23.451], [-5.604, 4.464, 23.461], [-3.043, 3.838, 23.476], [-3.672, 6.388, 23.443], [-0.473, 3.213, 23.339], [2.069, 2.552, 23.494], [1.445, 5.126, 23.41]]}}], "notes_on_the_results": {"notes": ["in cell 1 the two interfaces together are rich in the semiconductor's anions, as the search could choose among a face's endings and add atoms; a real contact with fewer to draw on could have another barrier", "in 1 of its 2 cells the two crystals have mixed, so the interface isn't abrupt: the barrier there is that of the mixed layer found, and not of the contact's own crystal and face, and the interface energy includes the heat of that reaction, as far as this thin cell and short search let it go", "the search could add or remove atoms at the chemical potentials given, as if from a reservoir, and the interface energy includes what that gained; had the two crystals been their only source, with pure elements left over, the same cells would give 0.06 J/m², or less if those elements reacted in turn"]}, "run_times": ["structure search with the learned potential PET-MAD, 2 runs (124 to 171 atoms): 470 to 997 s each on 16 vCPUs (AMD EPYC, Intel Xeon).", "r²SCAN relaxation in our DFT code, 2 runs (124 to 171 atoms): 228 to 393 s each on 16 vCPUs (AMD EPYC, Intel Xeon).", "r²SCAN single point in our DFT code (124 atoms): 1,118 s on 16 vCPUs (Intel Xeon).", "r²SCAN single point in our DFT code (171 atoms): 334 s on 16 vCPUs (Intel Xeon)."]}